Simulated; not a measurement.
{"formula": "FrPu2F8", "space_group": "C2/m", "property": "magnetic ground state among collinear orders", "method": {"name": "r²SCAN+U (U = 1 eV on Pu)", "program": "dft", "known_error": "Our tests don't give its error for the magnetic order of a compound of Np or Pu, and it can choose the wrong order, or give one to a crystal that really has none."}, "notes": ["The moments are spins alone, and a site's is that within a sphere whose radius is about 0.4 of its atom's shortest bond.", "The values with spin–orbit coupling rest on a further run, with no atom moved and the spins started along c. All the others leave it out. A small change in an actinide's spin doesn't show that the coupling matters little.", "Nearly all the compounds of Fr from which the hull is built are copies of like elements' compounds, so a missing competing phase is likelier than usual.", "The moments on plutonium are the spins alone, without the orbital moment, which opposes the spin and is usually as large or larger. The real moments on plutonium, and their order, may be quite different, or they may vanish. With five 5f electrons plutonium's real moment is about 1 μB at most, and with six it is zero, so a larger spin here doesn't mean a larger real moment."], "caution": "Some of these results are doubtful; see the notes after them.", "values": {"magnetic_order": "ferromagnetic", "kind_of_order_is_decided_in_this_method": false, "net_moment_μB_per_formula_unit": 9.0, "magnetisation_T": 0.57, "site_moments_μB": {"Pu": 4.02}, "with_spin_orbit": {"sizes_of_spin_moments_μB": {"Pu": 3.86}, "net_spin_moment_μB_per_formula_unit": 8.68}, "without_it_on_the_same_k_points": {"sizes_of_spin_moments_μB": {"Pu": 4.02}, "net_spin_moment_μB_per_formula_unit": 9.0}, "list_of_orders": [{"order": "parallel spins", "energy_meV_per_magnetic_atom": 0}, {"order": "spins opposed in half of the Pu–Pu pairs at 4.00 Å, none at 4.53 Å and half at 5.79 Å", "energy_meV_per_magnetic_atom": 1.0}, {"order": "spins opposed in none of the Pu–Pu pairs at 4.00 Å, all at 4.53 Å and all at 5.79 Å", "energy_meV_per_magnetic_atom": 1.2}, {"order": "spins opposed in half of the Pu–Pu pairs at 4.00 Å, half at 4.53 Å and none at 5.79 Å", "energy_meV_per_magnetic_atom": 1.5}]}, "structure": {"cell": {"a": 7.171, "b": 11.412, "c": 4.535, "beta": 95.24}, "sites": [["Fr", "2a", 0, 0, 0], ["Pu", "4h", 0, 0.3274, 0.5], ["F", "4g", 0, 0.2799, 0], ["F", "4i", 0.4093, 0, 0.2572], ["F", "8j", 0.1881, 0.1532, 0.5581]], "relaxed_in": "r²SCAN+U (U = 1 eV on Pu)", "starting_structure": "a guess, made by putting other elements into another crystal's structure, with its cell estimated from like compounds, by learned potentials and a fit to DFT's volumes"}, "ground_state": {"method": "r²SCAN+U", "program": "dft", "energy_above_hull_meV_per_atom": 0}, "notes_on_the_results": {"notes": ["By their coarse meshes of k-points, the list's energies can be several meV off.", "The magnetic order is undecided, since the lowest states are too close to rank with confidence. One of them has opposed spins and no net moment, and the values are for another. The pairs that F bridges at over 140° are Pu–F–Pu at 4.53 Å (153°).", "This is the lowest state found from 15 collinear starts. The list's distances and energies, per Pu, are from rougher runs with fewer k-points, on the structure relaxed from parallel spins. With the full k-points, and relaxed only where that promised a gain, the best other state lies 1.0 meV per Pu higher. The list leaves out further states, from +1.5 up.", "The electrons with a U may settle in several states, and this is the lowest that a search found in this cell. A run that starts from free atoms' orbitals, with high parallel spins, ends instead in another metallic state. Before DFT's relaxation, which may have begun from a structure that a learned potential had relaxed, that lies 15 meV per atom above the lowest state that a search of the orbitals finds."]}}